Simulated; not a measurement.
{"formula": "Rh2InSi", "space_group": "Cmcm", "property": "relaxed structure and formation energy", "method": {"name": "r²SCAN", "program": "dft", "known_error": "On alloys and other crystals with few anions or none in our tests, it missed measured formation enthalpies by 0.05 eV per atom and volumes by 1.5% on average. Its competing phases and elements may have used any of our builds. Put on one zero, their energies agreed within 0.13 meV per atom in nine of ten, but about one magnetic run in fifty ended in another state."}, "notes": ["A learned potential took the relaxation's first steps, and DFT finished it. No distortion of lower symmetry was looked for, except any that an order of spins or orbitals brings, so the crystal may be unstable against one.", "The hull is built from a list of measured and predicted phases of these elements, in the same method. Most of those were relaxed by a learned potential and then loosely by DFT, which in a few left the potential's cell as it was.", "In our tests the cohesive energies of 22 transition metals missed by 0.4 eV per atom on average, and a compound carries its elements' errors in proportion.", "The states at the Fermi level are averaged over about 0.1 eV.", "The formation energy is relative to fcc Rh, tetragonal In and diamond Si."], "values": {"formation_energy_eV_per_atom": -0.661, "energy_above_hull_meV_per_atom": 41, "cohesive_energy_eV_per_atom": 5.15, "band_gap_eV": 0.0, "states_at_fermi_level_per_eV_per_atom": 0.3, "unenhanced_sommerfeld_coefficient_mJ_per_K2_per_mol_of_atoms": 0.7, "density_g_per_cm3": 9.62, "volume_Å3_per_atom": 15.06, "magnetic_order": "none", "dimensions_of_bonding": 3, "is_polar": false, "nearest_neighbours_Å": {"Rh–Si": 2.4, "Rh–In": 2.83}, "neighbours": {"Rh": "3 Si (1 at 2.40 and 2 at 2.43 Å), 4 In at 2.83 Å and 5 Rh (2 at 2.95, 1 at 3.03 and 2 at 3.05 Å)", "In": "8 Rh at 2.83 Å, 3 Si (1 at 2.97 and 2 at 3.08 Å) and 2 In at 3.05 Å", "Si": "6 Rh (2 at 2.40 and 4 at 2.43 Å), 3 In (1 at 2.97 and 2 at 3.08 Å) and 2 Si at 3.05 Å"}, "lowest_mixture_of_other_formulas": [{"formula": "Rh3Si2", "space_group": "P-3m1", "share_of_atoms": 0.625, "formation_energy_eV_per_atom": -0.858, "structure_is_from": "the Materials Project"}, {"formula": "RhIn3", "space_group": "P4_2/mnm", "share_of_atoms": 0.222, "formation_energy_eV_per_atom": -0.392, "structure_is_from": "the Materials Project"}, {"formula": "Rh5In6", "space_group": "P-3m1", "share_of_atoms": 0.153, "formation_energy_eV_per_atom": -0.512, "structure_is_from": "our own calculations"}], "energy_above_that_mixture_meV_per_atom": 41}, "structure": {"cell": {"a": 3.045, "b": 11.299, "c": 7.002}, "sites": [["Rh", "8f", 0, 0.1402, 0.0334], ["In", "4c", 0, 0.4773, 0.25], ["Si", "4c", 0, 0.74, 0.25]], "relaxed_in": "r²SCAN", "before_relaxation": {"source": "a calculated one from the Alexandria database", "space_group": "Cmcm", "cell": {"a": 3.066, "b": 11.4, "c": 7.068}, "sites": [["Rh", "8f", 0, 0.1399, 0.0335], ["In", "4c", 0, 0.4766, 0.25], ["Si", "4c", 0, 0.7406, 0.25]]}}, "notes_on_the_results": {"notes": ["Another structure of this formula, one from Alexandria in space group Pmmn, lies 24 meV per atom below the crystal. That structure has a formation energy of −0.685 eV per atom and 16.4 Å³ per atom, and is listed with 8 atoms in its primitive cell. On its own mesh of k-points, that structure's gap is zero in r²SCAN.", "No lower state came from starting with parallel spins."]}, "run_times": {"relaxation_and_ground_state": ["The learned potential PET-MAD, first guess at the structure, which DFT may not use (8 atoms): 13 s on 4 vCPUs (Intel Xeon).", "r²SCAN single point, 5 runs (8 atoms): from 10 s (80 k-points, spin-polarised) to 20 s (864 k-points) on 4 vCPUs, summing to 70 s.", "r²SCAN relaxation, 2 runs (8 atoms): 7 s (864 k-points, 4 steps) and 8 s (400 k-points, 5 steps) on 16 vCPUs (AMD EPYC).", "r²SCAN single point with band energies (8 atoms, 432 k-points, bands at 343 k-points): 8 s on 16 vCPUs (AMD EPYC).", "Together these used 12 vCPU-minutes."]}}